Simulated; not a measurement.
{"formula": "CaPt2Zn9", "space_group": "I4_1/amd", "property": "relaxed structure and formation energy", "method": {"name": "r²SCAN", "program": "dft", "known_error": "On alloys and other crystals with few anions or none in our tests, it missed measured formation enthalpies by 0.05 eV per atom and volumes by 1.5% on average. Its competing phases and elements may have used any of our builds. Put on one zero, their energies agreed within 0.13 meV per atom in nine of ten, but about one magnetic run in fifty ended in another state."}, "notes": ["A learned potential took the relaxation's first steps, and DFT finished it. No distortion of lower symmetry was looked for, except any that an order of spins or orbitals brings, so the crystal may be unstable against one.", "The values with spin–orbit coupling rest on a further run, with no atom moved. All the others leave it out.", "The hull is built from a list of measured and predicted phases of these elements, in the same method. Most of those were relaxed by a learned potential and then loosely by DFT, which in a few left the potential's cell as it was.", "In our tests the cohesive energies of 22 transition metals missed by 0.4 eV per atom on average, and a compound carries its elements' errors in proportion.", "The states at the Fermi level are averaged over about 0.1 eV.", "A label such as Zn1 counts that element's sites, in the structure's order.", "The formation energy is relative to fcc Ca, fcc Pt and hcp Zn.", "Our list of phases has no other structure of this formula, so none was compared."], "values": {"formation_energy_eV_per_atom": -0.416, "energy_above_hull_meV_per_atom": 10, "cohesive_energy_eV_per_atom": 2.64, "band_gap_eV": 0.0, "states_at_fermi_level_per_eV_per_atom": 0.49, "unenhanced_sommerfeld_coefficient_mJ_per_K2_per_mol_of_atoms": 1.16, "density_g_per_cm3": 8.88, "volume_Å3_per_atom": 15.87, "magnetic_order": "none", "formation_energy_with_spin_orbit_eV_per_atom": -0.408, "band_gap_with_spin_orbit_eV": 0.0, "states_at_fermi_level_with_spin_orbit_per_eV_per_atom": 0.49, "dimensions_of_bonding": 3, "is_polar": false, "nearest_neighbours_Å": {"Zn–Zn": 2.56, "Pt–Zn": 2.59, "Ca–Zn": 3.3}, "neighbours": {"Ca": "18 Zn (8 at 3.30, 8 at 3.34 and 2 at 3.45 Å) and 4 Pt at 3.69 Å", "Pt": "10 Zn (4 at 2.59, 4 at 2.62 and 2 at 2.76 Å) and 2 Ca at 3.69 Å", "Zn1": "4 Pt at 2.76 Å, 8 Zn at 2.88 Å and 2 Ca at 3.45 Å", "Zn2": "8 Zn at 2.56 to 2.99 Å, 2 Pt at 2.59 and 2.62 Å and 2 Ca at 3.30 and 3.34 Å"}, "lowest_mixture_of_other_formulas": [{"formula": "Ca4Zn51", "space_group": "R-3", "share_of_atoms": 0.388, "formation_energy_eV_per_atom": -0.196, "structure_is_from": "the Materials Project"}, {"formula": "CaPt2Zn4", "space_group": "P4_2/mnm", "share_of_atoms": 0.386, "formation_energy_eV_per_atom": -0.65, "structure_is_from": "Alexandria"}, {"formula": "PtZn3", "space_group": "I4/mmm", "share_of_atoms": 0.226, "formation_energy_eV_per_atom": -0.441, "structure_is_from": "the Materials Project"}], "energy_above_that_mixture_meV_per_atom": 10}, "structure": {"origin_choice": 2, "cell": {"a": 10.508, "c": 6.899}, "sites": [["Ca", "4a", 0, 0.75, 0.125], ["Pt", "8d", 0, 0, 0.5], ["Zn", "4b", 0, 0.25, 0.375], ["Zn", "32i", 0.1219, 0.041, 0.1795]], "relaxed_in": "r²SCAN", "before_relaxation": {"source": "a calculated one from the Alexandria database", "space_group": "I4_1/amd", "origin_choice": 2, "cell": {"a": 10.638, "c": 7}, "sites": [["Ca", "4a", 0, 0.75, 0.125], ["Pt", "8d", 0, 0, 0.5], ["Zn", "4b", 0, 0.25, 0.375], ["Zn", "32i", 0.1215, 0.0414, 0.179]]}}, "notes_on_the_results": {"notes": ["The relaxed crystal is itself among the listed phases, one from Alexandria.", "No lower state came from starting with parallel or opposed spins."]}, "run_times": {"relaxation_and_ground_state": ["The learned potential PET-MAD, first guess at the structure, which DFT may not use (24 atoms): 13 s on 4 vCPUs (AMD EPYC).", "r²SCAN single point, 2 runs (24 atoms): 41 s (96 k-points, light settings) and 53 s (32 k-points, spin-polarised) on 4 vCPUs (Intel Xeon).", "r²SCAN single point, 10 runs: from 11 s (24 atoms, 6×6×6 k-mesh, light settings) to 65 s (48 atoms, 108 k-points, spin-polarised, light settings) on 16 vCPUs (AMD EPYC), summing to 3.9 min.", "r²SCAN relaxation (24 atoms, 96 k-points, 5 steps): 14 s on 16 vCPUs (AMD EPYC).", "r²SCAN single point with band energies (24 atoms, 160 k-points, bands at 81 k-points): 27 s on 16 vCPUs (AMD EPYC).", "r²SCAN single point with density of states (24 atoms, 45 k-points, 360-point k-mesh for the density of states): 19 s on 16 vCPUs (AMD EPYC).", "r²SCAN+SOC single point with density of states (24 atoms, 45 k-points, 360-point k-mesh for the density of states): 56 s on 16 vCPUs (AMD EPYC).", "Together these used 1.7 vCPU-hours."]}}